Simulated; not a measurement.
{"material": "amorphous Al₅₉Si₂₂La₁₉ oxide", "nominal_atomic_percent": {"Al": 22.61, "La": 7.28, "O": 61.69, "Si": 8.43}, "how_its_cells_were_made": "The learned potential PET-MAD-S 1.6 cooled 6 melts of about 100 atoms (starting temperature 3600 to 4200 K) at 80 to 92 K/ps, with its pressure corrected to DFT's, to 45% of their starting temperature, and then to 300 K in a few ps. VASP, in r²SCAN+rVV10 without spin, then relaxed each glass's atoms and volume at 0 K. Springs kept the hot anions from pairing. So fast a quench leaves more disorder than a real glass has, and the composition may really crystallise or unmix.", "cell": "Number 3 of 6. One cell's values scatter about the glass's.", "atoms_in_the_cell": {"Al": 23, "La": 7, "O": 61, "Si": 8}, "structure": {"method": "A learned potential's quench, last relaxed in r²SCAN+rVV10 by our DFT code.", "cubic_cell_side_angstrom": 10.611, "positions_angstrom": {"Al": [[4.0, 5.95, 7.57], [7.41, 5.56, 6.56], [7.12, 6.71, 3.65], [8.16, 3.2, 10.07], [5.14, 3.84, 9.74], [7.81, 1.79, 1.92], [1.08, 7.37, 8.7], [6.67, 3.6, 3.92], [1.98, 3.15, 5.52], [8.17, 0.78, 4.55], [5.86, 10.19, 3.7], [7.01, 4.66, 1.49], [4.94, 1.89, 5.62], [4.34, 7.92, 4.05], [0.42, 4.21, 8.31], [3.19, 2.79, 7.93], [6.26, 7.33, 8.06], [9.23, 6.74, 9.28], [5.87, 9.82, 6.33], [3.79, 0.92, 9.86], [1.34, 8.23, 3.86], [0.69, 6.81, 1.31], [10.4, 4.18, 0.47]], "La": [[8.98, 9.37, 1.62], [3.82, 5.07, 2.82], [0.34, 0.22, 8.81], [6.91, 0.43, 9.06], [9.03, 8.49, 6.22], [9.89, 4.03, 3.58], [2.75, 1.23, 2.9]], "O": [[10.1, 8.09, 8.22], [1.59, 9.99, 4.18], [3.91, 4.46, 0.26], [9.49, 4.81, 9.54], [7.32, 1.76, 0.26], [8.34, 4.12, 6.2], [0.69, 3.0, 1.79], [3.35, 2.17, 6.27], [0.57, 5.92, 7.52], [8.55, 3.68, 1.29], [0.4, 8.13, 2.39], [4.17, 0.29, 0.91], [1.81, 3.69, 7.29], [0.95, 4.71, 5.11], [8.3, 7.44, 0.04], [7.98, 2.4, 3.7], [2.85, 3.3, 3.89], [0.31, 10.3, 6.53], [6.71, 4.31, 10.33], [5.9, 6.88, 9.69], [2.88, 6.16, 6.23], [7.66, 5.01, 3.35], [10.06, 2.43, 10.31], [9.66, 10.45, 4.3], [7.85, 6.71, 5.3], [0.87, 1.83, 4.82], [4.39, 7.77, 7.96], [4.94, 2.13, 9.45], [7.09, 10.08, 5.06], [4.81, 0.99, 4.06], [7.73, 2.66, 8.41], [1.19, 0.56, 0.81], [6.26, 8.99, 0.58], [2.71, 6.3, 9.08], [6.81, 8.93, 7.52], [8.0, 6.56, 7.95], [9.01, 10.33, 9.79], [1.32, 4.33, 9.98], [5.81, 3.63, 2.37], [5.72, 3.41, 5.29], [2.29, 6.08, 1.14], [2.8, 7.34, 3.6], [8.47, 1.44, 6.18], [2.43, 1.59, 9.02], [5.62, 0.83, 6.85], [4.21, 4.27, 8.27], [7.78, 8.17, 3.02], [5.74, 5.97, 7.0], [10.16, 2.82, 7.63], [9.48, 1.14, 1.93], [4.82, 9.11, 5.15], [4.41, 10.1, 9.03], [0.61, 7.36, 5.27], [10.37, 5.43, 1.78], [5.36, 6.53, 3.94], [3.76, 8.37, 0.15], [0.27, 7.01, 10.24], [4.75, 9.12, 2.66], [7.17, 0.3, 2.71], [6.41, 6.34, 1.56], [2.07, 8.84, 8.75]], "Si": [[2.6, 5.29, 10.37], [0.46, 0.25, 5.04], [0.08, 1.69, 1.03], [8.65, 2.76, 7.07], [4.71, 9.35, 1.03], [3.65, 8.67, 9.11], [1.29, 6.04, 6.01], [6.71, 7.36, 0.34]]}}, "density": {"method": "The volume that VASP's r²SCAN+rVV10 gave after the learned potential's quench.", "known_error": "It was 4% from the measured density (root mean square) in 45 oxide glasses and dense films.", "g_per_cm3": 3.88}, "thermal_conductivity": {"method": "Calculated by the harmonic theory of Allen and Feldman, in r²SCAN+rVV10 without spin, by our plane-wave PAW DFT code. That relaxed the cell's atoms again at its volume, to 0.003 eV/Å, and found its force constants by perturbation theory, at 500 eV and Γ. They were interpolated to 4×4×4 wavevectors, with the long-ranged forces of the Born charges. A mode's diffusivity sums its couplings to the others by the heat flux, and we gave that sum's delta function a Gaussian's standard deviation of 1.4 meV, which is four spacings of the lower half of the modes. The modes have Bose–Einstein statistics, and the structure is frozen at every temperature. Anharmonicity, the long free paths of sound waves, any electrons' heat and a film's interfaces are left out.", "known_error": "It usually reads low, and it failed its check on films. For about 55 bulk oxide glasses at room temperature, it gave a median 0.8 of the measured value, and 0.65 to 1.1 for eight in ten. About a quarter of those were measured as diffusivities, which we multiplied by our own heat capacities. For 19 oxide and nitride films the median was 0.8 too, but that range was 0.5 to 1.6, and it predicted the changes between one laboratory's films no better than assuming none. In–Zn and In–Ga–Zn oxides read 0.45 to 0.75, and no oxide of Hf or Zr could be checked. Other temperatures are nearly unchecked, and the cold values can be much lower still, as Si₃N₄'s was at 100 K.", "at_300_k_w_per_m_k": 0.991, "along_x_y_and_z_at_300_k_w_per_m_k": [0.959, 0.998, 1.02], "by_temperature_w_per_m_k": {"100 K": 0.434, "150 K": 0.64, "200 K": 0.794, "250 K": 0.908, "300 K": 0.991, "400 K": 1.1, "500 K": 1.16, "600 K": 1.2}}, "dielectric_response": {"method": "Perturbation theory in r²SCAN+rVV10 by our DFT code, on a shifted 2×2×2 mesh, with the ions' part from the harmonic modes at Γ. One soft mode can dominate that part in a cell.", "known_error": "These weren't themselves checked against measurements. In 356 oxide cells both constants were a median 2% above those of a method in VASP, whose static constant erred by about 25% against measured oxides. That one was 1.6 to 1.8 times too high for five of nine films with much La or Zr, and only 0.4 to 0.6 of the four highest measured constants, those of Nb₂O₅, SrTa₂O₆, LaLuO₃ and a bismuth borate.", "electronic_dielectric_constant": 3.03, "static_dielectric_constant": 12.4, "mean_born_charges_e": {"Al": 2.79, "La": 3.99, "O": -1.92, "Si": 3.16}}, "run_times": ["r²SCAN+rVV10 relaxation, perturbation theory with a field and Allen–Feldman sums in our DFT code (99 atoms): 423 s on 16 vCPUs (AMD EPYC)."]}